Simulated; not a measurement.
{"formula": "Au5Ga", "space_group": "Cmmm", "property": "Bader charges", "method": {"name": "r²SCAN, with Bader's analysis of the density", "program": "our DFT code", "known_error": "In our tests on over 100 crystals, our DFT code's and VASP's mean charges of an element differed by 0.01 e in the median, and by about 0.3 e at most, in perchlorates, where our DFT code's match a calculation with all the electrons."}, "notes": ["Sites are numbered by element in the order of the structure's list, and are given only where an element's atoms differ by 0.05 e or more.", "A Bader charge is not an oxidation state: in a salt it's usually smaller, and in an alloy it also counts how the atoms share the space.", "Our own script averages the atoms' charges, and gives any maximum of the density on a bond between two like atoms of a non-metal or metalloid to those atoms.", "Electrons between the atoms, as in an electride, count as an atom's unless the density has a maximum there.", "The values leave out spin–orbit coupling."], "structure": {"cell": {"a": 3.981, "b": 12.571, "c": 4.139}, "sites": [["Au", "2a", 0, 0, 0], ["Au", "4i", 0, 0.3319, 0], ["Au", "4j", 0, 0.1586, 0.5], ["Ga", "2c", 0.5, 0, 0.5]], "relaxed_in": "r²SCAN", "starting_structure": "a calculated one from the Alexandria database"}, "values": {"mean_charges_e": {"Au": -0.15, "Ga": 0.74}, "charges_of_unlike_sites_e": {"Au1": -0.23, "Au2": -0.11, "Au3": -0.15}, "mean_basin_volumes_Å3": {"Au": 18.2, "Ga": 12.7}}, "ground_state": {"method": "r²SCAN", "program": "our DFT code", "energy_above_hull_meV_per_atom": 49, "magnetic_order": "none"}, "notes_on_the_results": {"notes": ["The remaining notes are on the crystal's structure and ground state.", "Another structure of this formula, one from Alexandria in space group P2_1/m, lies 6 meV per atom below the crystal."]}, "run_times": {"this_property": ["Our DFT code, r²SCAN single point with Bader charges (6 atoms, 864 k-points): 44 s on 4 vCPUs (Intel Xeon)."]}}